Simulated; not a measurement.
{"material": "amorphous Sr₀.₆Mg₀.₄O₁ on 4H-SiC", "family": "amorphous insulators on GaN and silicon carbide", "design": {"channel": "4H-SiC", "host": "Sr", "guest": "Mg", "share": 0.4, "nitrogen": 0}, "what": "one cell of amorphous Sr₀.₆Mg₀.₄O₁", "formula": "Mg22Sr33O55", "method": "Quenched from the melt with the learned potential PET-MAD, which also gave the vibrations, and relaxed with its cell in r²SCAN (our DFT code). The gap with vibrations is from one snapshot, so its difference from the gap at rest is noisy. A gap is at Γ. It passes over one filled level for every 20 anions, and up to as many empty ones that are spread over fewer than ten atoms. The optical permittivity is from r²SCAN in VASP.", "check_against_measurements": {"summary": "Barriers for holes were compared with 18 photoemission values from three groups, mostly of simple oxides on GaN. A change of insulator within one group's values was 0.63 eV off, against 1.03 eV for predicting no change, but among the metal oxides alone it was hardly better than predicting no change. Barriers for electrons failed the same check (1.6 eV off, no better than no change), and oxynitrides, the interface's own dipole and the other properties are unchecked.", "properties": {"barrier for holes": {"bar": "missed, with an error in a change of 0.63 eV, where 0.5 was allowed and predicting no change gives 1.03", "least_change_taken_as_resolved": "0.65 eV"}}, "failed": {"barrier for electrons": "an error in a change of 1.63 eV, against a bar of 0.50 and 1.60 for predicting no change"}}, "known_limit": "Against 12 measured cases on GaN and SiC, ten of this method's conduction edges were within about 0.8 eV, as often high as low. MgO's was about 3 eV too low, and that of an oxide of Al and Ti 1.5 eV too high. So a change in the barrier for electrons between insulators was no better than predicting none.", "caveats": ["By our own rule, a cell is partly crystallised if its cations' strongest Bragg peak is over half a perfect crystal's. Glassy ones have 0.15 to 0.4 of it, and some lie between.", "The hybrid's gaps of these glasses can miss those of real films by about 2 eV either way. Silica's is 9.9 eV against a measured 8.9 (Afanas'ev and Stesmans, 2000), and MgO's barriers on GaN are 2.3 eV for holes and 0.1 for electrons, against a measured 1.2 and 2.8 (Supardan and colleagues, 2019)."], "quench_ps": 14.1, "partly_crystallised": false, "density_g_cm3": 3.829, "optical_permittivity_zz": 3.14, "gap_ev": {"r2scan": 2.952, "hse06": 3.89, "dielectric_dependent_pbe0": 5.209, "dielectric_dependent_pbe0_with_vibrations": 5.086}, "cations": {"Mg": {"anions_around": 3.955, "median_bond_angstrom": 1.96}, "Sr": {"anions_around": 5.455, "median_bond_angstrom": 2.536}}, "largest_force_left_ev_angstrom": 0.02, "structure_from_learned_potential": {"lattice_angstrom": [[12.307, 0.0, 0.0], [0.0, 12.307, 0.0], [0.0, 0.0, 12.307]], "sites_fractional": [["O", 0.7186, 0.7737, 0.7005], ["Mg", 0.6899, 0.1278, 0.2358], ["O", 0.3286, 0.1382, 0.6931], ["O", 0.4524, 0.6444, 0.3532], ["Mg", 0.843, 0.954, 0.095], ["O", 0.8353, 0.5965, 0.5292], ["Mg", 0.0338, 0.8015, 0.1735], ["O", 0.1253, 0.2374, 0.6057], ["O", 0.6887, 0.8043, 0.4745], ["Sr", 0.2856, 0.6812, 0.2518], ["O", 0.7567, 0.4255, 0.0117], ["Sr", 0.0152, 0.932, 0.7352], ["O", 0.4009, 0.0282, 0.4585], ["Sr", 0.4153, 0.4503, 0.4235], ["O", 0.5948, 0.9916, 0.6322], ["O", 0.3645, 0.5405, 0.9309], ["O", 0.0342, 0.766, 0.8237], ["Sr", 0.6603, 0.1543, 0.7447], ["Mg", 0.0637, 0.2524, 0.4601], ["O", 0.5643, 0.1561, 0.1305], ["Sr", 0.4419, 0.8973, 0.9394], ["Mg", 0.5312, 0.4103, 0.6713], ["Mg", 0.6637, 0.7616, 0.0479], ["Sr", 0.9049, 0.1298, 0.9236], ["Sr", 0.6378, 0.605, 0.4698], ["Sr", 0.3813, 0.9608, 0.6491], ["O", 0.3795, 0.3899, 0.6124], ["O", 0.4854, 0.271, 0.3714], ["Mg", 0.2638, 0.9719, 0.4011], ["Sr", 0.2628, 0.7222, 0.6187], ["O", 0.9361, 0.3501, 0.4942], ["O", 0.1168, 0.6167, 0.5299], ["Sr", 0.8281, 0.5862, 0.1114], ["O", 0.6871, 0.9111, 0.0819], ["O", 0.0179, 0.6873, 0.06], ["Sr", 0.431, 0.1784, 0.969], ["Sr", 0.1453, 0.0668, 0.0057], ["Sr", 0.8712, 0.3033, 0.1554], ["O", 0.9546, 0.1292, 0.4327], ["Mg", 0.809, 0.7465, 0.5698], ["O", 0.9292, 0.8446, 0.5744], ["Mg", 0.4377, 0.6524, 0.0236], ["Sr", 0.3018, 0.203, 0.4933], ["O", 0.8221, 0.266, 0.8071], ["O", 0.1982, 0.5754, 0.7546], ["Sr", 0.4605, 0.6692, 0.7704], ["O", 0.2501, 0.3166, 0.8178], ["Sr", 0.1805, 0.3172, 0.2115], ["Mg", 0.2819, 0.8993, 0.1358], ["O", 0.7931, 0.1099, 0.1057], ["O", 0.9107, 0.891, 0.2258], ["O", 0.6702, 0.6886, 0.1887], ["O", 0.4674, 0.7643, 0.5939], ["Mg", 0.839, 0.235, 0.4332], ["Sr", 0.0327, 0.0566, 0.2625], ["O", 0.2131, 0.8812, 0.5217], ["Sr", 0.5442, 0.3417, 0.1878], ["O", 0.5179, 0.2985, 0.7956], ["O", 0.327, 0.8181, 0.7983], ["Sr", 0.8007, 0.9935, 0.5406], ["O", 0.3322, 0.8867, 0.2832], ["O", 0.6133, 0.4218, 0.5405], ["Sr", 0.4804, 0.8415, 0.4029], ["Mg", 0.5546, 0.5956, 0.2376], ["Sr", 0.7305, 0.8507, 0.2849], ["O", 0.9142, 0.9372, 0.9555], ["Mg", 0.0746, 0.5762, 0.1606], ["Sr", 0.1969, 0.7123, 0.9173], ["Mg", 0.6489, 0.0578, 0.0421], ["O", 0.3378, 0.0265, 0.052], ["O", 0.8412, 0.0346, 0.7335], ["O", 0.6056, 0.4742, 0.3208], ["Sr", 0.0588, 0.7896, 0.445], ["O", 0.8795, 0.5052, 0.7798], ["O", 0.3646, 0.3094, 0.1028], ["Mg", 0.9441, 0.7777, 0.9516], ["Sr", 0.9374, 0.1961, 0.6635], ["Mg", 0.6347, 0.3449, 0.4043], ["Sr", 0.5711, 0.1173, 0.481], ["O", 0.5511, 0.7246, 0.9395], ["O", 0.0737, 0.1086, 0.8206], ["O", 0.0402, 0.1966, 0.1167], ["Sr", 0.564, 0.4386, 0.93], ["O", 0.0851, 0.6889, 0.2781], ["O", 0.6365, 0.016, 0.3335], ["O", 0.5863, 0.0453, 0.9], ["O", 0.2121, 0.1134, 0.3356], ["O", 0.3361, 0.7639, 0.0672], ["Mg", 0.1842, 0.1885, 0.7439], ["Mg", 0.6077, 0.8373, 0.6116], ["Mg", 0.3414, 0.4625, 0.0751], ["Sr", 0.7981, 0.4204, 0.618], ["O", 0.2178, 0.5124, 0.1526], ["O", 0.1816, 0.3596, 0.4089], ["O", 0.5871, 0.523, 0.763], ["O", 0.9642, 0.4704, 0.205], ["O", 0.1279, 0.9205, 0.132], ["O", 0.4823, 0.529, 0.1148], ["Mg", 0.3762, 0.2797, 0.7318], ["Mg", 0.2628, 0.4665, 0.8407], ["O", 0.7958, 0.7259, 0.9697], ["Sr", 0.1809, 0.4316, 0.6014], ["Mg", 0.8359, 0.3983, 0.8803], ["Sr", 0.737, 0.9079, 0.8435], ["Sr", 0.4111, 0.0925, 0.2474], ["Sr", 0.0067, 0.6255, 0.6984], ["Sr", 0.992, 0.5183, 0.4017], ["Sr", 0.7364, 0.6298, 0.818], ["O", 0.7387, 0.2612, 0.3106], ["O", 0.745, 0.201, 0.5562]]}, "structure_after_r2scan": {"lattice_angstrom": [[12.225, -0.152, 0.429], [-0.152, 12.447, -0.046], [0.429, -0.046, 12.29]], "sites_fractional": [["O", 0.6977, 0.7675, 0.6988], ["Mg", 0.6915, 0.1353, 0.231], ["O", 0.3319, 0.1436, 0.6994], ["O", 0.4451, 0.6386, 0.3575], ["Mg", 0.8436, 0.9544, 0.0917], ["O", 0.8343, 0.595, 0.5174], ["Mg", 0.0245, 0.7971, 0.1736], ["O", 0.1289, 0.2362, 0.6092], ["O", 0.6962, 0.8034, 0.4695], ["Sr", 0.2741, 0.6655, 0.2606], ["O", 0.7172, 0.4394, 0.9977], ["Sr", 0.0377, 0.9331, 0.7206], ["O", 0.4005, 0.0273, 0.4641], ["Sr", 0.4117, 0.4421, 0.4154], ["O", 0.6031, 0.9946, 0.6297], ["O", 0.3539, 0.5507, 0.9292], ["O", 0.0472, 0.7689, 0.8159], ["Sr", 0.662, 0.1543, 0.7464], ["Mg", 0.0864, 0.2292, 0.4557], ["O", 0.5723, 0.1639, 0.1263], ["Sr", 0.448, 0.8968, 0.957], ["Mg", 0.5319, 0.4127, 0.6552], ["Mg", 0.6649, 0.7618, 0.0482], ["Sr", 0.9073, 0.1183, 0.9084], ["Sr", 0.6482, 0.6039, 0.4449], ["Sr", 0.3818, 0.9653, 0.663], ["O", 0.3807, 0.3866, 0.6093], ["O", 0.4949, 0.2653, 0.3633], ["Mg", 0.2518, 0.9789, 0.4332], ["Sr", 0.2589, 0.7264, 0.6322], ["O", 0.9532, 0.3454, 0.487], ["O", 0.1232, 0.6179, 0.524], ["Sr", 0.8101, 0.5782, 0.1099], ["O", 0.6856, 0.912, 0.0755], ["O", 0.0192, 0.6877, 0.0541], ["Sr", 0.4403, 0.1718, 0.9748], ["Sr", 0.1513, 0.0614, 0.012], ["Sr", 0.8963, 0.291, 0.1599], ["O", 0.9529, 0.1196, 0.4451], ["Mg", 0.805, 0.7418, 0.5668], ["O", 0.9313, 0.8342, 0.5782], ["Mg", 0.4314, 0.6579, 0.0237], ["Sr", 0.3165, 0.2067, 0.5053], ["O", 0.8214, 0.2592, 0.8165], ["O", 0.192, 0.5764, 0.7517], ["Sr", 0.4783, 0.6877, 0.7632], ["O", 0.2425, 0.3256, 0.8194], ["Sr", 0.2032, 0.3085, 0.2172], ["Mg", 0.274, 0.8964, 0.16], ["O", 0.8001, 0.11, 0.1011], ["O", 0.9023, 0.893, 0.2216], ["O", 0.6635, 0.6953, 0.1923], ["O", 0.4585, 0.7806, 0.5903], ["Mg", 0.8483, 0.2337, 0.4354], ["Sr", 0.0357, 0.044, 0.2738], ["O", 0.1974, 0.8943, 0.5638], ["Sr", 0.5606, 0.355, 0.156], ["O", 0.521, 0.3, 0.7845], ["O", 0.3388, 0.8235, 0.8138], ["Sr", 0.8165, 0.991, 0.5461], ["O", 0.288, 0.8697, 0.3169], ["O", 0.6195, 0.425, 0.5204], ["Sr", 0.4613, 0.8362, 0.4024], ["Mg", 0.5446, 0.5975, 0.2325], ["Sr", 0.7189, 0.8592, 0.2825], ["O", 0.9143, 0.9313, 0.9499], ["Mg", 0.0636, 0.5741, 0.1541], ["Sr", 0.1966, 0.7176, 0.9231], ["Mg", 0.6551, 0.0586, 0.0404], ["O", 0.3444, 0.0258, 0.078], ["O", 0.8524, 0.0343, 0.731], ["O", 0.6141, 0.4749, 0.2953], ["Sr", 0.0731, 0.7867, 0.4475], ["O", 0.8683, 0.4996, 0.7699], ["O", 0.3772, 0.3205, 0.0847], ["Mg", 0.9467, 0.7765, 0.9467], ["Sr", 0.9348, 0.2048, 0.6575], ["Mg", 0.6377, 0.3479, 0.3827], ["Sr", 0.5801, 0.118, 0.4837], ["O", 0.5546, 0.7271, 0.9412], ["O", 0.087, 0.0989, 0.8319], ["O", 0.0617, 0.1903, 0.1442], ["Sr", 0.5371, 0.4442, 0.9142], ["O", 0.0701, 0.6845, 0.2764], ["O", 0.6173, 0.022, 0.3187], ["O", 0.5901, 0.043, 0.9028], ["O", 0.1952, 0.1165, 0.3741], ["O", 0.3341, 0.7659, 0.0848], ["Mg", 0.1832, 0.1933, 0.7489], ["Mg", 0.6067, 0.843, 0.6011], ["Mg", 0.3324, 0.4678, 0.0709], ["Sr", 0.7943, 0.4226, 0.6058], ["O", 0.2039, 0.5036, 0.1578], ["O", 0.217, 0.3558, 0.4094], ["O", 0.5797, 0.5267, 0.7474], ["O", 0.9446, 0.4736, 0.1992], ["O", 0.1242, 0.9166, 0.134], ["O", 0.4672, 0.5389, 0.1148], ["Mg", 0.3753, 0.2859, 0.7367], ["Mg", 0.2566, 0.4747, 0.837], ["O", 0.7975, 0.7186, 0.9652], ["Sr", 0.1779, 0.4304, 0.5951], ["Mg", 0.8143, 0.3966, 0.8757], ["Sr", 0.742, 0.902, 0.8396], ["Sr", 0.4316, 0.0947, 0.261], ["Sr", 0.0064, 0.6267, 0.699], ["Sr", 0.9902, 0.5221, 0.3955], ["Sr", 0.7287, 0.6253, 0.8193], ["O", 0.7544, 0.2555, 0.3131], ["O", 0.7498, 0.2056, 0.5635]]}, "run_times": ["r²SCAN and HSE06 on the channel's crystal in our DFT code (8 atoms): 8 s on 16 vCPUs (Intel Xeon).", "melt, quench and vibrations of the glass with PET-MAD, 6 runs (110 atoms): 2,054 to 2,183 s each on 4 vCPUs (AMD EPYC).", "r²SCAN relaxation of the glass in our DFT code, 6 runs (110 atoms): 175 to 475 s each on 16 vCPUs (Intel Xeon).", "levels of the glass in our DFT code, once with HSE06 and twice with dielectric-dependent PBE0, 6 runs (110 atoms): 543 to 768 s each on 16 vCPUs (Intel Xeon).", "melt and quench of the insulator on the channel with PET-MAD, 10 runs (284 atoms): 494 to 1,545 s each on 16 vCPUs (AMD EPYC, Intel Xeon).", "r²SCAN relaxation of the stack in our DFT code, 10 runs (380 atoms): 333 to 2,062 s each on 16 vCPUs (Intel Xeon)."]}